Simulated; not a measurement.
{"formula": "BaNd2ZnS5", "space_group": "I4/mcm", "property": "phonon spectrum", "method": {"name": "harmonic phonons by finite displacements in r²SCAN", "program": "Our DFT code for the forces and phonopy 4.13 for the interpolation, with our own scripts for the force constants and sums", "known_error": "In our tests of r²SCAN on insulators without moments, the highest optical frequency at Γ, without any longitudinal shift, was typically 1.3% from the measured one (91 crystals) and the entropy at 298 K 1.2% (62), with nine in ten within about 6 and 4%, but one soft polar mode was 30% too low."}, "notes": ["The force constants are from frozen waves at 4 distinct wavevectors, on a superlattice that is at least 15 Å across.", "The LO–TO splitting is from Born charges and ε∞ found by perturbation theory in our DFT code with r²SCAN.", "The optical frequencies at Γ are without the shift of the longitudinal modes.", "The sums over the modes are given whether or not the crystal survives to each temperature, and leave out anharmonicity and thermal expansion.", "The sums also lack the part of the 4f electrons that are held in the core.", "An instability between the calculated wavevectors could be missed, as could a weak one to a uniform strain.", "The Debye temperature is that of a Debye spectrum with the same mean frequency, and can lie far from the usual one, which rests on the sound waves.", "The dispersion's lines are in the reciprocal axes of the conventional cell, and run from Γ up to the wave that doubles the primitive cell. A point with * is interpolated, which is least sure for the lowest branches, and can make a real mode imaginary. At ζ = 0 the longitudinal modes have their shift for that direction.", "Wavevectors q are in the reciprocal axes of the conventional cell.", "Our tests of these vibrations against measurement had no crystal with a partly filled 4f shell in the core.", "The remaining notes are on the crystal's structure and ground state.", "Nd is calculated as trivalent, with its 4f electrons held in the core, so their moment and levels are left out. Its PAW file is pslibrary's, regenerated with an added f projector that was set by agreement with VASP.", "The gap in r²SCAN is typically 20 to 30% too narrow, by our tests."], "structure": {"cell": {"a": 7.895, "c": 13.629}, "sites": [["Ba", "4a", 0, 0, 0.25], ["Nd", "8h", 0.1621, 0.6621, 0], ["Zn", "4b", 0, 0.5, 0.25], ["S", "4c", 0, 0, 0], ["S", "16l", 0.1488, 0.6488, 0.3655]], "relaxed_in": "r²SCAN", "starting_structure": "a measured one from the Crystallography Open Database"}, "values": {"has_imaginary_modes": false, "highest_frequency_cm-1": 399, "optical_frequencies_at_gamma_cm-1": [63, 67, 67, 74, 74, 76, 76, 77, 78, 87, 93, 93, 102, 116, 116, 121, 125, 127, 127, 127, 127, 135, 135, 147, 152, 152, 153, 157, 157, 158, 161, 171, 175, 175, 191, 191, 211, 212, 212, 218, 221, 250, 250, 318, 318, 350, 350, 367, 372, 382, 383], "highest_longitudinal_frequency_at_gamma_cm-1": 399, "frequencies_at_zone_boundary_cm-1": {"q = (0, 0, 1)": [49, 49, 64, 64, 66, 72, 72, 77, 77, 84, 84, 84, 86, 91, 91, 100, 105, 105, 120, 124, 124, 124, 132, 132, 135, 137, 137, 143, 149, 160, 160, 163, 166, 167, 182, 185, 185, 189, 200, 203, 211, 211, 214, 233, 253, 253, 317, 317, 349, 349, 360, 386, 391, 396], "q = (1/2, 0, 1/2)": [52, 52, 60, 60, 70, 70, 78, 78, 81, 81, 82, 82, 90, 90, 98, 98, 111, 111, 112, 112, 120, 120, 128, 128, 144, 144, 145, 145, 147, 147, 162, 162, 166, 166, 178, 178, 186, 186, 203, 203, 214, 214, 237, 237, 248, 248, 317, 317, 354, 354, 373, 373, 386, 386], "q = (1/2, 1/2, 0)": [60, 60, 60, 63, 64, 66, 69, 70, 76, 78, 81, 81, 83, 100, 111, 112, 112, 113, 114, 114, 116, 119, 123, 125, 128, 137, 140, 148, 155, 156, 157, 158, 165, 176, 179, 183, 184, 189, 190, 205, 211, 222, 233, 233, 249, 262, 316, 316, 347, 347, 365, 377, 383, 395]}, "dispersion_cm-1": {"(ζ, 0, 0)": {"ζ = 0": [0, 0, 0, 63, 67, 67, 74, 74, 76, 76, 77, 78, 87, 93, 93, 102, 116, 116, 121, 125, 127, 127, 127, 127, 135, 147, 152, 152, 153, 156, 157, 158, 161, 171, 175, 175, 188, 191, 191, 211, 212, 218, 221, 248, 250, 260, 318, 318, 350, 367, 369, 372, 382, 383], "ζ = 1/2*": [47, 52, 60, 65, 69, 72, 75, 78, 78, 82, 83, 83, 89, 91, 96, 100, 103, 108, 113, 115, 120, 124, 125, 135, 142, 143, 145, 146, 149, 150, 153, 164, 164, 167, 181, 184, 185, 188, 195, 204, 210, 219, 235, 239, 242, 256, 317, 317, 354, 357, 364, 378, 384, 388], "ζ = 1": [49, 49, 64, 64, 66, 72, 72, 77, 77, 84, 84, 84, 86, 91, 91, 100, 105, 105, 120, 124, 124, 124, 132, 132, 135, 137, 137, 143, 149, 160, 160, 163, 166, 167, 182, 185, 185, 189, 200, 203, 211, 211, 214, 233, 253, 253, 317, 317, 349, 349, 360, 386, 391, 396]}, "(ζ, ζ, 0)": {"ζ = 0": [0, 0, 0, 63, 67, 67, 74, 74, 76, 76, 77, 78, 87, 93, 93, 102, 116, 116, 121, 125, 127, 127, 127, 127, 135, 147, 152, 152, 153, 156, 157, 158, 161, 171, 175, 175, 188, 191, 191, 211, 212, 218, 221, 248, 250, 260, 318, 318, 350, 367, 369, 372, 382, 383], "ζ = 1/4*": [35, 38, 63, 64, 64, 67, 71, 75, 78, 79, 84, 85, 90, 90, 91, 108, 109, 112, 112, 118, 122, 122, 128, 130, 134, 137, 137, 149, 152, 152, 158, 164, 173, 175, 175, 180, 184, 187, 192, 210, 214, 217, 224, 242, 248, 261, 317, 317, 349, 358, 366, 374, 383, 390], "ζ = 1/2": [60, 60, 60, 63, 64, 66, 69, 70, 76, 78, 81, 81, 83, 100, 111, 112, 112, 113, 114, 114, 116, 119, 123, 125, 128, 137, 140, 148, 155, 156, 157, 158, 165, 176, 179, 183, 184, 189, 190, 205, 211, 222, 233, 233, 249, 262, 316, 316, 347, 347, 365, 377, 383, 395]}, "(0, 0, ζ)": {"ζ = 0": [0, 0, 0, 63, 67, 67, 74, 74, 76, 76, 78, 87, 87, 93, 93, 102, 116, 116, 121, 125, 127, 127, 127, 127, 135, 135, 150, 152, 152, 153, 157, 157, 158, 171, 175, 175, 191, 191, 211, 212, 212, 218, 221, 229, 250, 250, 318, 318, 350, 350, 372, 382, 383, 399], "ζ = 1/2*": [32, 32, 57, 64, 69, 69, 70, 70, 78, 80, 80, 87, 88, 90, 93, 93, 111, 111, 125, 125, 126, 126, 126, 133, 133, 135, 144, 144, 150, 157, 158, 158, 168, 173, 181, 181, 181, 186, 207, 211, 212, 212, 217, 232, 251, 251, 317, 317, 349, 349, 365, 384, 388, 398], "ζ = 1": [49, 49, 64, 64, 66, 72, 72, 77, 77, 84, 84, 84, 86, 91, 91, 100, 105, 105, 120, 124, 124, 124, 132, 132, 135, 137, 137, 143, 149, 160, 160, 163, 166, 167, 182, 185, 185, 189, 200, 203, 211, 211, 214, 233, 253, 253, 317, 317, 349, 349, 360, 386, 391, 396]}}, "density_of_states": {"bin_width_cm-1": 20, "percent_of_modes": [0, 1, 4, 13, 10, 10, 9, 11, 7, 6, 6, 3, 4, 0, 0, 4, 0, 4, 3, 4]}, "mean_frequency_cm-1": 168, "mean_frequency_by_element_cm-1": {"Ba": 74, "Nd": 108, "Zn": 159, "S": 213}, "debye_temperature_of_the_mean_frequency_K": 322, "widest_gap_cm-1": 54, "branch_groups": [{"branches": 46, "range_cm-1": [0, 262], "kinetic_energy_percent": {"S": 50, "Nd": 26, "Ba": 13, "Zn": 11}}, {"branches": 2, "range_cm-1": [316, 318], "kinetic_energy_percent": {"S": 89, "Zn": 11}}, {"branches": 6, "range_cm-1": [347, 399], "kinetic_energy_percent": {"S": 90}}], "zero_point_energy_meV_per_atom": 31.2, "vibrational_free_energy_meV_per_atom": {"50 K": 31, "100 K": 26, "200 K": 6, "298 K": -25, "600 K": -164, "1000 K": -406}, "vibrational_entropy_J_per_K_mol_atoms": {"50 K": 4.2, "100 K": 12.6, "200 K": 25.9, "298 K": 34.9, "600 K": 51.7, "1000 K": 64.3}, "isochoric_heat_capacity_J_per_K_mol_atoms": {"50 K": 8.2, "100 K": 16.0, "200 K": 21.6, "298 K": 23.3, "600 K": 24.5, "1000 K": 24.8}, "isochoric_specific_heat_at_298_K_J_per_g_K": 0.322, "mean_on_site_force_constant_N_per_m": {"Ba": 48, "Nd": 117, "Zn": 123, "S": 102}, "rms_displacement_along_one_axis_at_298_K_Å": {"Ba": 0.109, "Nd": 0.086, "Zn": 0.095, "S": 0.102}, "rms_displacement_along_one_axis_at_0_K_Å": {"Ba": 0.042, "Nd": 0.036, "Zn": 0.045, "S": 0.055}, "rms_displacement_by_axis_at_298_K_Å": {"Ba": {"c": 0.112, "perpendicular to c": 0.108}, "Nd": {"c": 0.09, "perpendicular to c": 0.083}, "Zn": {"c": 0.077, "perpendicular to c": 0.103}, "S": {"c": 0.099, "perpendicular to c": 0.103}}}, "ground_state": {"method": "r²SCAN", "program": "our DFT code", "energy_above_hull_meV_per_atom": 14, "magnetic_order_without_4f_moments": "none"}, "notes_on_the_results": {"notes": ["The zone's boundary is listed only where a wave doubles the cell. The softest mode there has 61% of its kinetic energy on Nd, 20% on S and 10% on Zn, and moves the atoms mostly perpendicular to c. Nd moves furthest."]}, "run_times": {"this_property": ["Our DFT code, r²SCAN single point (18 atoms, 4×4×4 k-mesh): 27 s on 4 vCPUs (AMD EPYC).", "Our DFT code, r²SCAN single point, 41 runs: from 18 s (18 atoms, 4×4×4 k-mesh) to 49 s (36 atoms, 32 k-points) on 16 vCPUs (AMD EPYC), summing to 25 min.", "Our DFT code, r²SCAN DFPT permittivity and Born charges with their ground state (18 atoms, 32 k-points, 32-point k-mesh for the field's response in a reduced basis): 2.2 min on 16 vCPUs (AMD EPYC).", "phonopy, phonon spectrum and thermal properties from given force constants (18 atoms): 3 s on 4 vCPUs (AMD EPYC).", "phonopy, phonon density of states from given force constants (18 atoms): 2 s on 4 vCPUs (AMD EPYC).", "phonopy, phonon dispersion from given force constants (18 atoms): 1 s on 4 vCPUs (AMD EPYC).", "Together these used 7.2 vCPU-hours."]}}